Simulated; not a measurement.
{"material": "amorphous SiO₂/largely crystalline HfO₂ with an oxide layer of 50% Al and 50% Tm", "family": "dipole layers between amorphous silica and largely crystalline hafnia", "design": {"dopant": "Tm", "codopant": "Al", "share": 50}, "added_cations_1e14_per_cm2": {"Al": 3.63, "Tm": 3.63}, "method": "Learned potentials made this structure. NEP89 quenched the two films, and PET-MAD relaxed them, and then, with every mass set to 25 u, melted the middle of the stack at 5000 K, held it at 3200 K for 4.5 ps, cooled it to 1400 K in 9 ps and then to 100 K, and relaxed it. r²SCAN in our DFT code at 500 eV (PAW, Γ point, dipole correction) then relaxed it for up to 12 steps, towards 0.12 eV/Å. Atoms tagged 0 stayed where the potentials put them, and those tagged 2 moved as one body. The undoped stacks' and crystalline oxides' values were calculated beforehand in our DFT code, with the same PAW files. A threshold shift is the vacuum step of a blank, which is the same stack with a layer of HfO₂, less this stack's. The learned potential is poor for open 4f shells, so it melted Lu in place of Tm, and only the DFT relaxation tells the two apart. There Tm is trivalent, with its 4f electrons held in the core, so their levels are left out of the gap.", "check_against_measurements": "This method missed its check: for six elements, differences between mean shifts were 0.32 V off, where 0.25 was allowed and predicting no change gives 0.44. That supports a large change's direction, and not its size. The other quantities are unchecked. Measured with Al alone, in other stacks: +40 mV for each 10¹⁴/cm² (Suarez-Segovia et al., IEEE Electron Device Letters), and +0.12 V for 0.56 nm of its oxide (Zheng et al., IEEE Transactions on Electron Devices, 2022). No measured shift was compared for Tm.", "limits": "There is no silicon channel, gate metal or fixed charge, and the layer was put at the interface by hand. The potentials have no explicit long-range electrostatics. PET-MAD's energies favour large dipoles more than r²SCAN's do, so it probably exaggerates differences between layers. The slab's free faces can set its gap. The melt's height is fixed by an assumed volume for each oxide, which the added thickness mostly repeats.", "note": "This is one small glass. Its step scatters from glass to glass by 0.6 to 1.2 V, depending on the layer, so only the mean of many is a prediction. A state's shares are as our DFT code divides it among the atoms, and another division would give other shares.", "caution": "Some of these results are doubtful; see the notes after them.", "zero_of_the_shifts": "The blank only adds HfO₂ to HfO₂, which should shift nothing, yet its vacuum step lies 0.26 ± 0.05 V from that of the stack with no layer, for an unknown cause. So the zero of these shifts is unsure by about that much, and those from the blank were mostly more negative than the measured ones. This layer's mean shift is negative from the blank and positive from the stack with no layer, so the calculation doesn't show which way it moves a threshold.", "threshold_shift_of_all_cells_V": {"mean": -0.088, "standard_error": 0.086, "cells": 127, "mean_from_the_stack_with_no_layer": 0.173}, "r2SCAN": {"vacuum_step_hafnia_less_silica_eV": -0.682, "slab_gap_eV": 4.264, "highest_filled_state_shares": {"O": 0.95, "Si": 0.0, "Hf": 0.05, "Tm": 0.0, "Al": 0.0}, "lowest_empty_state_shares": {"O": 0.43, "Si": 0.02, "Hf": 0.52, "Tm": 0.02, "Al": 0.01}, "threshold_shift_V": -0.114, "largest_force_left_eV_per_angstrom": 0.111, "dopants": {"Al": {"effective_coordination_number": 4.15, "oxygen_bond_angstrom": 1.794, "share_of_its_oxygens_on_Si": 0.56, "share_of_its_oxygens_on_Hf": 0.44}, "Tm": {"effective_coordination_number": 5.38, "oxygen_bond_angstrom": 2.236, "share_of_its_oxygens_on_Si": 0.55, "share_of_its_oxygens_on_Hf": 0.5}}, "Si_O_Si_bridges": 39, "oxygens_on_one_Si": 18, "O_O_bonds": 0}, "structure_from_the_learned_potentials": {"cell_angstrom": [10.5, 10.5, 29.0], "elements": "O Si O O Si O O O Si O O O Si Si O O Si O O Si Si Si O O O O O O O Si Si O O Si O Si Si O Si O O O O O O O Si O O Si O Si O Si O Si O O O Si O O O Si O O Si Si O O O O O O Hf O O Hf O Hf O Hf O O Hf O O O O O O Hf O O Hf Hf O O Hf O Hf O O O O O O Hf Hf Hf O Hf O Hf Hf O Hf O O O O Hf O O O Hf Hf O O Hf O O O Hf O O Hf O O O Hf O O O O O Tm O Al O O O O Tm Tm Al O O O Tm O Al Al O", "tags": "11101001111001111000000001101101110011010000100011111010011010010000101122212222121121212211212111112211211111222112112211221221122212111222122111111111111111111111", "positions_angstrom": [[9.121, 9.501, 15.037], [9.751, 5.051, 14.448], [5.88, 6.041, 9.351], [5.727, 4.44, 7.49], [5.88, 8.48, 11.212], [9.86, 3.636, 6.09], [4.069, 10.345, 7.828], [7.312, 8.058, 10.544], [1.308, 0.12, 13.246], [7.138, 4.0, 9.982], [1.211, 7.574, 18.869], [3.89, 1.062, 5.486], [5.192, 7.603, 6.274], [4.255, 2.826, 15.744], [0.806, 5.717, 10.704], [3.056, 6.145, 9.529], [1.506, 6.669, 9.54], [2.062, 2.992, 5.839], [9.553, 6.292, 6.248], [6.739, 4.906, 8.647], [4.602, 10.347, 6.283], [10.162, 10.208, 6.716], [0.714, 2.523, 8.026], [4.682, 3.587, 5.402], [3.867, 2.398, 7.745], [4.554, 2.122, 11.952], [2.463, 1.134, 12.624], [0.279, 1.008, 5.918], [8.955, 2.254, 9.419], [8.43, 8.62, 9.547], [3.622, 2.554, 6.125], [1.28, 8.298, 9.837], [7.612, 1.71, 16.302], [9.355, 9.576, 16.692], [6.201, 0.14, 6.451], [4.479, 6.776, 9.118], [0.539, 9.619, 10.585], [0.626, 0.79, 10.294], [4.22, 1.172, 8.77], [3.1, 1.396, 9.958], [7.399, 4.626, 5.514], [4.439, 8.884, 5.576], [8.222, 4.952, 7.961], [5.248, 6.187, 5.479], [5.662, 1.317, 9.44], [1.017, 6.368, 7.955], [5.783, 4.693, 5.897], [9.318, 7.638, 8.584], [0.471, 4.772, 13.315], [0.6, 4.399, 11.677], [5.908, 7.599, 12.572], [2.977, 2.105, 11.416], [10.484, 0.9, 13.64], [8.778, 4.847, 6.414], [5.669, 10.067, 11.645], [7.301, 9.563, 6.954], [8.658, 9.953, 6.175], [1.906, 3.388, 11.446], [1.055, 9.486, 12.105], [10.303, 7.266, 7.339], [7.518, 2.017, 11.674], [10.142, 0.188, 8.27], [4.367, 7.405, 7.644], [8.285, 3.062, 10.658], [7.586, 9.566, 8.556], [0.325, 8.695, 6.685], [10.347, 1.604, 9.037], [0.586, 2.57, 6.411], [9.604, 3.78, 11.354], [6.732, 8.081, 6.551], [9.451, 9.344, 10.55], [4.691, 8.029, 10.191], [8.776, 9.422, 21.584], [5.276, 6.7, 21.783], [1.777, 8.174, 23.169], [6.982, 0.033, 19.953], [3.518, 1.778, 23.593], [0.023, 0.337, 22.063], [5.269, 4.17, 21.586], [0.023, 5.586, 22.07], [6.877, 5.351, 19.956], [5.278, 8.173, 23.173], [3.651, 2.828, 19.553], [3.831, 1.238, 15.838], [7.024, 0.336, 22.07], [6.801, 2.794, 19.467], [7.022, 1.775, 23.598], [6.851, 7.801, 15.828], [0.026, 9.469, 23.536], [1.774, 6.699, 21.781], [5.047, 5.569, 17.942], [7.471, 1.224, 18.396], [1.773, 1.45, 21.777], [5.417, 0.364, 17.953], [8.77, 2.922, 23.174], [0.103, 6.323, 17.834], [3.61, 0.207, 19.917], [2.937, 7.393, 16.53], [3.506, 1.317, 18.064], [4.826, 3.027, 17.287], [1.77, 2.921, 23.17], [7.029, 9.469, 23.546], [8.676, 6.253, 18.31], [9.055, 6.493, 14.22], [3.526, 7.029, 23.593], [3.054, 3.748, 15.32], [0.323, 0.195, 19.838], [7.045, 3.626, 15.696], [6.801, 6.456, 17.354], [5.495, 7.116, 14.38], [0.023, 1.774, 23.594], [3.524, 5.586, 22.068], [8.775, 6.7, 21.782], [1.86, 9.368, 19.476], [1.948, 3.996, 19.437], [8.773, 1.452, 21.78], [8.466, 4.256, 19.341], [6.194, 5.477, 15.49], [3.528, 9.472, 23.544], [0.027, 7.027, 23.597], [10.499, 4.897, 19.551], [5.276, 9.458, 19.51], [5.281, 9.42, 21.588], [5.274, 1.448, 21.784], [5.654, 8.018, 18.16], [8.777, 8.173, 23.17], [7.023, 5.585, 22.071], [9.211, 2.293, 18.762], [3.598, 8.198, 19.718], [3.523, 0.336, 22.067], [7.014, 4.218, 23.547], [1.78, 9.421, 21.583], [4.566, 8.947, 14.91], [5.27, 2.924, 23.172], [1.128, 7.565, 14.631], [10.272, 0.316, 17.057], [5.243, 4.08, 19.348], [8.765, 4.172, 21.589], [7.028, 7.026, 23.598], [1.771, 4.17, 21.587], [3.48, 6.792, 18.328], [0.016, 4.218, 23.543], [3.519, 4.221, 23.544], [1.548, 2.349, 18.293], [1.994, 5.259, 17.803], [3.571, 6.725, 14.162], [8.478, 1.048, 14.233], [7.97, 9.792, 17.498], [5.948, 1.277, 11.144], [9.948, 8.028, 16.745], [5.491, 2.855, 14.688], [2.317, 9.919, 14.32], [6.521, 0.227, 14.278], [4.413, 0.45, 13.81], [6.172, 9.774, 16.148], [9.953, 7.855, 14.875], [3.477, 5.352, 19.938], [2.363, 10.232, 17.782], [0.028, 5.24, 15.917], [2.176, 5.579, 15.324], [7.479, 4.342, 17.486], [0.156, 1.28, 18.454], [2.774, 8.288, 14.924], [8.694, 3.782, 14.519]]}, "structure_after_r2SCAN": {"cell_angstrom": [10.5, 10.5, 29.0], "elements": "O Si O O Si O O O Si O O O Si Si O O Si O O Si Si Si O O O O O O O Si Si O O Si O Si Si O Si O O O O O O O Si O O Si O Si O Si O Si O O O Si O O O Si O O Si Si O O O O O O Hf O O Hf O Hf O Hf O O Hf O O O O O O Hf O O Hf Hf O O Hf O Hf O O O O O O Hf Hf Hf O Hf O Hf Hf O Hf O O O O Hf O O O Hf Hf O O Hf O O O Hf O O Hf O O O Hf O O O O O Tm O Al O O O O Tm Tm Al O O O Tm O Al Al O", "tags": "11101001111001111000000001101101110011010000100011111010011010010000101122212222121121212211212111112211211111222112112211221221122212111222122111111111111111111111", "positions_angstrom": [[9.056, 9.581, 14.785], [9.683, 5.123, 14.264], [5.869, 6.026, 9.358], [5.727, 4.44, 7.49], [5.89, 8.487, 11.134], [9.86, 3.636, 6.09], [4.069, 10.345, 7.828], [7.318, 8.019, 10.493], [1.261, 0.207, 13.17], [7.136, 3.994, 9.977], [1.178, 7.681, 18.63], [3.89, 1.062, 5.486], [5.192, 7.603, 6.274], [4.238, 2.924, 15.486], [0.776, 5.754, 10.65], [3.054, 6.154, 9.53], [1.513, 6.697, 9.519], [2.062, 2.992, 5.839], [9.553, 6.292, 6.248], [6.739, 4.906, 8.647], [4.602, 10.347, 6.283], [10.162, 10.208, 6.716], [0.714, 2.523, 8.026], [4.682, 3.587, 5.402], [3.867, 2.398, 7.745], [4.547, 2.133, 11.855], [2.421, 1.207, 12.543], [0.279, 1.008, 5.918], [8.932, 2.234, 9.376], [8.438, 8.619, 9.534], [3.622, 2.554, 6.125], [1.281, 8.326, 9.801], [7.561, 1.796, 16.071], [9.324, 9.676, 16.433], [6.201, 0.14, 6.451], [4.479, 6.776, 9.118], [0.534, 9.636, 10.555], [0.61, 0.813, 10.291], [4.22, 1.172, 8.77], [3.076, 1.359, 9.922], [7.399, 4.626, 5.514], [4.439, 8.884, 5.576], [8.222, 4.952, 7.961], [5.248, 6.187, 5.479], [5.672, 1.357, 9.401], [1.017, 6.368, 7.955], [5.783, 4.693, 5.897], [9.318, 7.638, 8.584], [0.473, 4.809, 13.211], [0.609, 4.424, 11.591], [5.905, 7.575, 12.457], [2.969, 2.145, 11.341], [10.443, 1.013, 13.499], [8.778, 4.847, 6.414], [5.692, 10.069, 11.53], [7.301, 9.563, 6.954], [8.658, 9.953, 6.175], [1.924, 3.442, 11.327], [1.05, 9.524, 12.067], [10.303, 7.266, 7.339], [7.546, 2.009, 11.653], [10.142, 0.188, 8.27], [4.367, 7.405, 7.644], [8.298, 3.059, 10.62], [7.586, 9.566, 8.556], [0.325, 8.695, 6.685], [10.347, 1.604, 9.037], [0.586, 2.57, 6.411], [9.628, 3.775, 11.272], [6.732, 8.081, 6.551], [9.446, 9.352, 10.544], [4.68, 8.059, 10.137], [8.736, 9.528, 21.314], [5.236, 6.805, 21.513], [1.737, 8.279, 22.899], [6.949, 0.14, 19.693], [3.478, 1.883, 23.323], [-0.017, 0.442, 21.793], [5.229, 4.275, 21.316], [-0.017, 5.691, 21.8], [6.838, 5.462, 19.688], [5.238, 8.278, 22.903], [3.622, 2.944, 19.271], [3.796, 1.346, 15.624], [6.984, 0.441, 21.8], [6.772, 2.901, 19.211], [6.982, 1.88, 23.328], [6.84, 7.853, 15.608], [-0.014, 9.574, 23.266], [1.734, 6.804, 21.511], [5.008, 5.693, 17.711], [7.449, 1.335, 18.155], [1.733, 1.555, 21.507], [5.382, 0.477, 17.71], [8.73, 3.027, 22.904], [0.057, 6.438, 17.61], [3.564, 0.322, 19.652], [2.887, 7.462, 16.301], [3.464, 1.426, 17.809], [4.838, 3.158, 17.008], [1.731, 3.026, 22.9], [6.989, 9.574, 23.276], [8.647, 6.361, 18.093], [9.018, 6.557, 13.954], [3.486, 7.135, 23.323], [3.032, 3.827, 15.041], [0.282, 0.312, 19.561], [6.986, 3.705, 15.493], [6.78, 6.553, 17.155], [5.398, 7.144, 14.235], [-0.017, 1.88, 23.324], [3.484, 5.691, 21.798], [8.735, 6.805, 21.512], [1.819, 9.482, 19.212], [1.903, 4.094, 19.175], [8.733, 1.558, 21.511], [8.444, 4.357, 19.097], [6.124, 5.535, 15.295], [3.488, 9.577, 23.274], [-0.013, 7.132, 23.327], [10.474, 5.01, 19.315], [5.242, 9.576, 19.253], [5.241, 9.525, 21.318], [5.234, 1.554, 21.514], [5.67, 8.153, 17.916], [8.737, 8.278, 22.901], [6.983, 5.69, 21.801], [9.19, 2.406, 18.5], [3.563, 8.322, 19.44], [3.483, 0.441, 21.797], [6.974, 4.323, 23.277], [1.74, 9.526, 21.313], [4.508, 8.989, 14.725], [5.23, 3.029, 22.902], [1.06, 7.628, 14.407], [10.242, 0.422, 16.775], [5.216, 4.185, 19.092], [8.725, 4.277, 21.319], [6.988, 7.131, 23.328], [1.731, 4.276, 21.317], [3.419, 6.883, 18.098], [-0.024, 4.323, 23.274], [3.479, 4.326, 23.274], [1.513, 2.458, 18.03], [1.942, 5.349, 17.534], [3.481, 6.783, 13.927], [8.38, 1.161, 13.976], [7.959, 9.89, 17.269], [5.96, 1.283, 11.1], [9.909, 8.127, 16.498], [5.468, 2.934, 14.43], [2.26, 10.008, 14.242], [6.454, 0.284, 14.083], [4.343, 0.481, 13.675], [6.157, 9.818, 15.96], [9.882, 7.933, 14.629], [3.421, 5.452, 19.679], [2.307, 10.354, 17.524], [-0.072, 5.326, 15.732], [2.085, 5.632, 15.099], [7.458, 4.448, 17.255], [0.127, 1.39, 18.17], [2.7, 8.343, 14.724], [8.631, 3.862, 14.296]]}, "notes_on_the_results": {"known_limit": "Where our DFT code holds a lanthanide's 4f shell in the core, it uses pslibrary's PAW files with an added f projector. That projector was set by agreement with VASP, so a repeat in VASP isn't wholly independent. "}, "run_times": ["melt and quench of 2 cells with the learned potential PET-MAD, 64 runs (164 atoms): 3,037 to 5,929 s each on 4 vCPUs (AMD EPYC, Intel Xeon).", "r²SCAN relaxation in our DFT code, 127 runs (164 atoms): 94 to 840 s each on 16 vCPUs (AMD EPYC, Intel Xeon).", "HSE06 single point in our DFT code, 4 runs (164 atoms): 530 to 1,198 s each on 16 vCPUs (AMD EPYC, Intel Xeon)."]}